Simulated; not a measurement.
{"material": "amorphous SiO₂/largely crystalline HfO₂ with an oxide layer of 75% B and 25% P", "family": "dipole layers between amorphous silica and largely crystalline hafnia", "design": {"dopant": "P", "codopant": "B", "share": 75}, "added_cations_1e14_per_cm2": {"B": 5.44, "P": 1.81}, "method": "Learned potentials made this structure. NEP89 quenched the two films, and PET-MAD relaxed them, and then, with every mass set to 25 u, melted the middle of the stack at 5000 K, held it at 3200 K for 4.5 ps, cooled it to 1400 K in 9 ps and then to 100 K, and relaxed it. r²SCAN at 500 eV (PAW, Γ point, dipole correction) then relaxed it for up to 12 steps, towards 0.12 eV/Å. Atoms tagged 0 stayed where the potentials put them, and those tagged 2 moved as one body. The undoped stacks' and crystalline oxides' values were calculated beforehand in the DFT code, with the same PAW files. A threshold shift is the vacuum step of a blank, which is the same stack with a layer of HfO₂, less this stack's. In trials with P alone, no chain of bonds joined the silica to the hafnia in 3 of 16 cells. The shift of such a cell is that of two separate faces with the oxide between them, and not of a bonded gate stack.", "check_against_measurements": "This method missed its check: for six elements, differences between mean shifts were 0.32 V off, where 0.25 was allowed and predicting no change gives 0.44. That supports a large change's direction, and not its size. The other quantities are unchecked. No measured shift was compared for B. No measured shift was compared for P.", "limits": "There is no silicon channel, gate metal or fixed charge, and the layer was put at the interface by hand. The potentials have no explicit long-range electrostatics. PET-MAD's energies favour large dipoles more than r²SCAN's do, so it probably exaggerates differences between layers. The slab's free faces can set its gap. The melt's height is fixed by an assumed volume for each oxide, which the added thickness mostly repeats.", "note": "This is one small glass. Its step scatters from glass to glass by 0.6 to 1.2 V, depending on the layer, so only the mean of many is a prediction. A state's shares are as the DFT code divides it among the atoms, and another division would give other shares.", "zero_of_the_shifts": "The blank only adds HfO₂ to HfO₂, which should shift nothing, yet its vacuum step lies 0.26 ± 0.05 V from that of the stack with no layer, for an unknown cause. So the zero of these shifts is unsure by about that much, and those from the blank were mostly more negative than the measured ones.", "threshold_shift_of_all_cells_V": {"mean": -0.31, "standard_error": 0.099, "cells": 124, "mean_from_the_stack_with_no_layer": -0.061}, "r2SCAN": {"vacuum_step_hafnia_less_silica_eV": -2.353, "slab_gap_eV": 3.995, "highest_filled_state_shares": {"O": 0.95, "Si": 0.04, "Hf": 0.0, "B": 0.01, "P": 0.0}, "lowest_empty_state_shares": {"O": 0.39, "Si": 0.0, "Hf": 0.61, "B": 0.0, "P": 0.0}, "threshold_shift_V": 0.524, "largest_force_left_eV_per_angstrom": 0.109, "dopants": {"B": {"effective_coordination_number": 2.63, "oxygen_bond_angstrom": 1.337, "share_of_its_oxygens_on_Si": 0.06, "share_of_its_oxygens_on_Hf": 0.75}, "P": {"effective_coordination_number": 3.95, "oxygen_bond_angstrom": 1.532, "share_of_its_oxygens_on_Si": 0.12, "share_of_its_oxygens_on_Hf": 0.62}}, "Si_O_Si_bridges": 47, "oxygens_on_one_Si": 2, "O_O_bonds": 0}, "structure_from_the_learned_potentials": {"cell_angstrom": [10.5, 10.5, 29.0], "elements": "O O Si O O Si O O O O Si Si O Si O O Si Si Si O Si O O O Si Si O O O O Si Si O O O O Si O O O O O Si O Si Si O Si O O O O Si O O O O O O O O Si O Si Si Si O O Si O O O O O Hf O O O O O O Hf Hf Hf Hf O Hf Hf O O O O O O O Hf O Hf O O O O O O Hf O Hf Hf O O Hf O Hf O O O O O Hf Hf Hf O O Hf O O O Hf O O O Hf Hf O O Hf O O O O Hf Hf O O B O O B O O O O P O B B P O O O O B O O B O", "tags": "1001110011011110011100101001010001101000000101000011000101100111111101012112212121111221111122222121122112221122212211111111222211122122121122221111111111111111111111", "positions_angstrom": [[10.175, 5.509, 10.094], [4.109, 6.675, 7.4], [1.584, 4.051, 7.923], [9.279, 9.657, 12.161], [7.608, 5.962, 10.425], [0.934, 4.62, 10.647], [2.352, 7.379, 5.647], [8.678, 5.124, 7.54], [3.751, 2.139, 10.005], [8.73, 3.342, 9.599], [1.629, 8.667, 6.368], [8.977, 5.712, 11.179], [1.061, 8.152, 12.586], [1.662, 8.807, 9.565], [6.783, 10.384, 12.178], [1.655, 8.47, 7.994], [7.398, 9.168, 8.456], [2.101, 7.104, 11.912], [8.143, 10.466, 11.334], [3.672, 4.082, 11.896], [3.836, 0.393, 6.225], [2.869, 3.189, 7.455], [3.37, 6.763, 12.854], [0.127, 3.354, 7.759], [4.273, 5.473, 12.503], [7.943, 5.652, 6.176], [7.91, 9.407, 5.356], [0.168, 8.695, 10.206], [6.96, 10.434, 7.536], [2.529, 7.725, 10.456], [5.672, 6.67, 7.82], [6.789, 10.482, 5.915], [5.194, 10.15, 5.675], [2.281, 10.314, 9.672], [4.701, 10.02, 13.588], [5.534, 3.272, 6.582], [10.174, 8.404, 11.748], [0.074, 8.82, 5.88], [6.182, 8.06, 8.516], [6.534, 6.389, 6.489], [7.602, 4.289, 5.304], [2.514, 9.981, 5.973], [3.943, 3.288, 6.226], [4.642, 10.338, 10.664], [9.007, 8.393, 6.082], [5.216, 0.213, 12.191], [3.984, 0.674, 7.831], [2.973, 6.073, 6.394], [8.116, 2.613, 7.207], [3.692, 1.853, 5.471], [0.393, 3.15, 11.076], [1.97, 4.408, 9.458], [9.042, 3.619, 8.055], [3.614, 4.779, 5.572], [7.008, 1.477, 5.271], [5.328, 6.014, 11.428], [8.846, 6.849, 5.529], [1.479, 5.602, 11.806], [8.778, 4.296, 11.991], [8.65, 8.45, 7.68], [5.913, 5.393, 8.788], [3.703, 0.588, 9.484], [8.622, 1.495, 11.236], [9.264, 2.959, 11.125], [4.555, 2.897, 11.195], [6.213, 5.193, 10.339], [9.306, 7.053, 12.01], [5.925, 3.622, 10.662], [7.038, 2.917, 6.041], [7.853, 9.738, 9.896], [1.665, 5.462, 7.145], [4.931, 1.812, 12.333], [0.462, 6.012, 23.723], [9.239, 9.786, 16.105], [2.5, 4.384, 19.639], [8.102, 7.753, 21.714], [5.382, 0.758, 21.909], [7.709, 4.151, 15.763], [8.147, 2.502, 23.668], [6.652, 9.756, 19.794], [0.457, 2.512, 23.728], [0.018, 9.361, 17.608], [2.538, 7.887, 19.476], [8.073, 4.01, 19.62], [5.141, 6.104, 18.245], [0.455, 9.515, 23.729], [6.855, 4.253, 23.296], [7.937, 8.056, 19.645], [1.432, 9.634, 19.421], [1.375, 6.002, 19.77], [3.648, 4.513, 17.918], [8.948, 6.094, 19.979], [8.102, 4.251, 21.71], [8.147, 9.498, 23.674], [5.382, 4.258, 21.906], [1.604, 7.763, 23.3], [0.132, 0.76, 21.912], [2.607, 0.707, 19.662], [2.852, 7.769, 21.713], [4.216, 2.37, 19.963], [1.907, 1.881, 16.832], [8.102, 0.75, 21.716], [5.382, 7.761, 21.908], [9.314, 2.397, 20.177], [0.066, 2.561, 17.862], [0.13, 7.763, 21.913], [4.266, 2.508, 22.195], [6.853, 7.753, 23.298], [10.059, 0.699, 18.308], [9.219, 7.834, 18.101], [1.602, 0.763, 23.303], [8.152, 5.997, 23.669], [9.518, 2.507, 22.197], [10.059, 2.653, 15.904], [5.706, 2.506, 23.723], [2.898, 9.514, 23.673], [6.552, 4.8, 18.644], [1.599, 2.542, 19.433], [8.145, 0.766, 19.484], [6.813, 2.411, 16.587], [10.362, 6.17, 18.26], [3.98, 9.614, 20.013], [9.222, 9.552, 20.084], [5.368, 9.501, 18.13], [2.853, 4.261, 21.71], [2.903, 6.013, 23.664], [2.9, 2.516, 23.671], [9.52, 6.007, 22.196], [3.963, 7.877, 18.095], [7.524, 0.925, 15.57], [6.416, 7.66, 18.355], [9.516, 9.51, 22.2], [6.851, 0.753, 23.3], [1.406, 4.528, 17.456], [5.709, 6.006, 23.72], [4.27, 6.01, 22.191], [5.57, 1.674, 18.084], [0.132, 4.258, 21.912], [9.732, 4.273, 18.495], [8.194, 2.446, 17.999], [1.607, 4.26, 23.298], [4.265, 9.51, 22.198], [5.705, 9.506, 23.726], [2.853, 0.767, 21.716], [8.641, 4.97, 15.994], [5.217, 5.816, 16.217], [3.478, 0.621, 15.274], [5.478, 2.177, 19.362], [4.018, 5.956, 20.016], [6.636, 2.37, 20.064], [7.453, 10.231, 17.603], [3.062, 4.658, 15.622], [2.567, 0.555, 16.522], [5.164, 3.306, 15.699], [4.54, 10.184, 14.959], [8.088, 10.425, 16.358], [4.643, 4.686, 15.39], [5.187, 9.638, 16.0], [9.923, 2.229, 13.433], [3.449, 0.228, 17.789], [9.525, 5.815, 16.285], [2.656, 4.539, 16.947], [1.239, 7.63, 17.864], [4.938, 5.021, 13.924], [9.991, 2.402, 14.645], [1.551, 9.94, 16.353]]}, "structure_after_r2SCAN": {"cell_angstrom": [10.5, 10.5, 29.0], "elements": "O O Si O O Si O O O O Si Si O Si O O Si Si Si O Si O O O Si Si O O O O Si Si O O O O Si O O O O O Si O Si Si O Si O O O O Si O O O O O O O O Si O Si Si Si O O Si O O O O O Hf O O O O O O Hf Hf Hf Hf O Hf Hf O O O O O O O Hf O Hf O O O O O O Hf O Hf Hf O O Hf O Hf O O O O O Hf Hf Hf O O Hf O O O Hf O O O Hf Hf O O Hf O O O O Hf Hf O O B O O B O O O O P O B B P O O O O B O O B O", "tags": "1001110011011110011100101001010001101000000101000011000101100111111101012112212121111221111122222121122112221122212211111111222211122122121122221111111111111111111111", "positions_angstrom": [[10.14, 5.539, 10.07], [4.109, 6.675, 7.4], [1.584, 4.051, 7.923], [9.259, 9.675, 12.177], [7.543, 5.951, 10.537], [0.918, 4.664, 10.606], [2.352, 7.379, 5.647], [8.678, 5.124, 7.54], [3.702, 2.148, 9.991], [8.719, 3.378, 9.603], [1.629, 8.667, 6.368], [8.965, 5.714, 11.185], [1.027, 8.178, 12.602], [1.645, 8.825, 9.561], [6.782, 10.446, 12.127], [1.655, 8.47, 7.994], [7.398, 9.168, 8.456], [2.056, 7.13, 11.918], [8.153, 10.477, 11.305], [3.587, 4.078, 11.879], [3.836, 0.393, 6.225], [2.869, 3.189, 7.455], [3.311, 6.762, 12.873], [0.127, 3.354, 7.759], [4.197, 5.505, 12.386], [7.943, 5.652, 6.176], [7.91, 9.407, 5.356], [0.152, 8.726, 10.209], [6.96, 10.434, 7.536], [2.502, 7.751, 10.472], [5.672, 6.67, 7.82], [6.789, 10.482, 5.915], [5.194, 10.15, 5.675], [2.26, 10.332, 9.673], [4.664, 9.933, 13.396], [5.534, 3.272, 6.582], [10.152, 8.427, 11.745], [0.074, 8.82, 5.88], [6.182, 8.06, 8.516], [6.534, 6.389, 6.489], [7.602, 4.289, 5.304], [2.514, 9.981, 5.973], [3.943, 3.288, 6.226], [4.672, 10.348, 10.552], [9.007, 8.393, 6.082], [5.212, 0.215, 12.068], [3.984, 0.674, 7.831], [2.973, 6.073, 6.394], [8.116, 2.613, 7.207], [3.692, 1.853, 5.471], [0.419, 3.171, 10.991], [1.978, 4.468, 9.44], [9.042, 3.619, 8.055], [3.614, 4.779, 5.572], [7.008, 1.477, 5.271], [5.145, 6.092, 11.25], [8.846, 6.849, 5.529], [1.429, 5.632, 11.793], [8.828, 4.292, 12.0], [8.65, 8.45, 7.68], [5.913, 5.393, 8.788], [3.675, 0.606, 9.452], [8.638, 1.489, 11.144], [9.298, 2.954, 11.116], [4.494, 2.905, 11.185], [6.153, 5.209, 10.336], [9.295, 7.07, 11.992], [5.87, 3.651, 10.707], [7.038, 2.917, 6.041], [7.868, 9.707, 9.896], [1.665, 5.462, 7.145], [4.892, 1.797, 12.295], [0.545, 6.131, 23.409], [9.336, 9.87, 15.766], [2.566, 4.517, 19.345], [8.185, 7.872, 21.4], [5.465, 0.877, 21.596], [7.792, 4.246, 15.49], [8.229, 2.62, 23.355], [6.745, 9.886, 19.499], [0.54, 2.631, 23.414], [0.101, 9.473, 17.281], [2.607, 8.008, 19.169], [8.154, 4.13, 19.309], [5.223, 6.224, 17.966], [0.538, 9.634, 23.416], [6.937, 4.372, 22.982], [8.037, 8.175, 19.331], [1.514, 9.757, 19.109], [1.44, 6.126, 19.47], [3.724, 4.637, 17.638], [9.037, 6.215, 19.673], [8.185, 4.369, 21.397], [8.229, 9.617, 23.361], [5.464, 4.377, 21.592], [1.687, 7.882, 22.987], [0.214, 0.879, 21.598], [2.675, 0.834, 19.359], [2.935, 7.888, 21.4], [4.31, 2.464, 19.657], [1.993, 2.003, 16.562], [8.185, 0.868, 21.402], [5.464, 7.88, 21.594], [9.413, 2.515, 19.856], [0.142, 2.68, 17.581], [0.212, 7.881, 21.6], [4.349, 2.627, 21.881], [6.936, 7.872, 22.985], [10.139, 0.81, 17.977], [9.296, 7.946, 17.779], [1.685, 0.882, 22.99], [8.234, 6.116, 23.355], [9.6, 2.626, 21.884], [10.138, 2.789, 15.619], [5.788, 2.625, 23.409], [2.98, 9.633, 23.36], [6.616, 4.918, 18.379], [1.677, 2.666, 19.154], [8.22, 0.878, 19.166], [6.914, 2.481, 16.285], [10.438, 6.288, 17.934], [4.051, 9.725, 19.718], [9.318, 9.672, 19.772], [5.442, 9.61, 17.852], [2.936, 4.38, 21.396], [2.986, 6.132, 23.35], [2.983, 2.635, 23.358], [9.602, 6.126, 21.883], [4.034, 7.987, 17.804], [7.61, 1.002, 15.256], [6.488, 7.774, 18.094], [9.598, 9.628, 21.887], [6.934, 0.872, 22.987], [1.484, 4.639, 17.164], [5.792, 6.125, 23.406], [4.352, 6.128, 21.878], [5.692, 1.734, 17.81], [0.214, 4.376, 21.598], [9.784, 4.402, 18.158], [8.269, 2.556, 17.706], [1.69, 4.379, 22.985], [4.348, 9.629, 21.885], [5.787, 9.625, 23.413], [2.935, 0.886, 21.403], [8.722, 5.073, 15.699], [5.304, 5.92, 15.958], [3.588, 0.748, 15.021], [5.575, 2.273, 19.074], [4.088, 6.071, 19.722], [6.724, 2.502, 19.779], [7.574, 10.32, 17.3], [3.156, 4.751, 15.343], [2.658, 0.682, 16.246], [5.236, 3.394, 15.519], [4.577, 10.225, 14.734], [8.188, 10.507, 16.04], [4.741, 4.769, 15.154], [5.253, 9.721, 15.778], [9.974, 2.2, 13.186], [3.532, 0.349, 17.513], [9.604, 5.931, 15.963], [2.738, 4.642, 16.662], [1.32, 7.745, 17.552], [5.082, 5.057, 13.695], [10.067, 2.463, 14.381], [1.651, 10.064, 16.062]]}, "run_times": ["melt and quench of 2 cells with the learned potential PET-MAD, 64 runs (166 atoms): 1,981 to 5,864 s each on 4 vCPUs (AMD EPYC, Intel Xeon).", "r²SCAN relaxation, 127 runs (166 atoms): 99 to 917 s each on 16 vCPUs (AMD EPYC, Intel Xeon).", "HSE06 single point, 4 runs (166 atoms): 399 to 1,049 s each on 16 vCPUs (AMD EPYC, Intel Xeon)."]}